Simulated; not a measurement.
{"formula": "Pr2Mo4O15", "space_group": "P-1", "property": "refractive index and optical absorption", "method": {"name": "r²SCAN by independent particles, moved to HSE06's gap, without excitons, local fields, phonons or spin–orbit coupling", "program": "our DFT code", "known_error": "We have no test with 4f electrons held in the core, and in our tests on 54 other crystals with direct gaps over 1.2 eV, it missed the refractive index measured below the gap by 3% on average."}, "notes": ["The 4f electrons of Pr are held in the core, so every transition from or to them is missing, and the real crystal can absorb light below these onsets.", "The onsets share the error of HSE06's gap. In our tests on 35 oxides of early transition metals to which it gave over 4 eV, HSE06's gap was always wider than the measured one, mostly an edge of absorption, by 1.0 eV on average.", "Coordinates of k are in the reciprocal axes of the conventional cell.", "The remaining notes are on the crystal's structure and ground state.", "Pr is calculated as trivalent, with its 4f electrons held in the core, so their moment and levels are left out. Its PAW file is pslibrary's, regenerated with an added f projector that was set by agreement with VASP.", "Pr's filled 4f level can really lie above the anions' bands, and narrow the gap greatly.", "The gap in r²SCAN is usually too narrow, unless a real 4f level lies inside it."], "structure": {"cell": {"a": 7.326, "b": 7.558, "c": 11.973, "alpha": 88.6, "beta": 82.35, "gamma": 85.54}, "sites": [["Pr", "2i", 0.1794, 0.0964, 0.2232], ["Pr", "2i", 0.2716, 0.6011, 0.7787], ["Mo", "2i", 0.0687, 0.7556, 0.4772], ["Mo", "2i", 0.218, 0.5803, 0.1268], ["Mo", "2i", 0.2704, 0.0832, 0.8726], ["Mo", "2i", 0.4092, 0.3302, 0.4644], ["O", "2i", 0.0679, 0.4101, 0.1811], ["O", "2i", 0.0885, 0.7446, 0.6227], ["O", "2i", 0.1299, 0.9544, 0.4077], ["O", "2i", 0.1477, 0.9153, 0.8157], ["O", "2i", 0.154, 0.7863, 0.191], ["O", "2i", 0.1696, 0.2767, 0.5438], ["O", "2i", 0.2018, 0.5762, 0.4142], ["O", "2i", 0.2007, 0.1062, 0.0173], ["O", "2i", 0.2099, 0.6102, 0.9823], ["O", "2i", 0.2362, 0.2912, 0.8063], ["O", "2i", 0.391, 0.2486, 0.3288], ["O", "2i", 0.4138, 0.5097, 0.5945], ["O", "2i", 0.4429, 0.5038, 0.1478], ["O", "2i", 0.4552, 0.8285, 0.4793], ["O", "2i", 0.4959, -0.0065, 0.1502]], "relaxed_in": "r²SCAN", "starting_structure": "a calculated one from the Materials Project"}, "values": {"refractive_index_at_long_wavelengths": 2.02, "electronic_permittivity": 4.07, "refractive_index_at_589_nm": 2.07, "refractive_index_at_589_nm_by_polarisation": {"at 26° from a": 2.04, "at 40° from c": 2.08, "at 46° from b": 2.1}, "birefringence_at_long_wavelengths": 0.058, "birefringence_at_589_nm": 0.06, "abbe_number": 27, "onset_of_direct_absorption_at_1_per_μm_eV": 4.48, "onset_above_band_gap_eV": 0.07, "onset_of_direct_absorption_at_10_per_μm_eV": 5.1, "direct_absorption_at_589_nm_per_μm": 0, "efficiency_of_an_ideal_solar_cell_0.5_μm_thick_by_direct_absorption_percent": 0.0}, "ground_state": {"method": "r²SCAN", "program": "our DFT code", "energy_above_hull_meV_per_atom": 10, "magnetic_order_without_4f_moments": "none"}, "notes_on_the_results": {"notes": ["Every transition is moved up by 1.10 eV, which makes the least direct gap 4.44 eV, as in HSE06. The band gap in HSE06 is 4.41 eV, and without phonons nothing is absorbed between the two.", "The transition across r²SCAN's least direct gap, at a point near k = (0.53, 0.15, 0.42), is forbidden or nearly so: its Kane energy 2|p|²/m is under 0.01 eV. The first transition at that point whose mean Kane energy is 1 eV or more lies 1.34 eV higher.", "Some polarisation reaches 1 per μm at 4.46 eV, and at 4.69 eV all of them do, a spread of 0.23 eV. The first polarisation lies at 25° from c and the last at 48° from c, 24° apart. In between, the strongest absorption falls back to 1.8 per μm, at 4.51 eV.", "Up to 11 eV, the mean ε₂, smoothed by 0.1 eV, has peaks of 7.3 at 6.2 eV and 5.1 at 9.4 eV."]}, "run_times": {"this_property": ["Our DFT code, HSE06 single point with band energies (42 atoms, 12 k-points, bands at 9 k-points): 7.1 min on 32 vCPUs (AMD EPYC).", "Our DFT code, r²SCAN single point with independent-particle optics (42 atoms, 32 k-points, 363 bands, k·p interpolation between the k-points): 82 s on 16 vCPUs (AMD EPYC).", "Our DFT code, r²SCAN single point with independent-particle optics (42 atoms, 32 k-points, 1 k-point for the optics, 128 empty bands): 58 s on 16 vCPUs (AMD EPYC).", "Together these used 4.4 vCPU-hours."]}}